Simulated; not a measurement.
{"title": "SiH₂Cl₂(g) → SiH₂Cl* + Cl*, at the two atoms of one dimer (bare Si and bare Si) on otherwise H-covered Si₀.₂₅Ge₀.₇₅(001)-2×1", "sort": "dissociative adsorption", "process": "epitaxy on Si₀.₂₅Ge₀.₇₅ from the vapour, or its doping, pretreatment or contamination", "equation": "SiH₂Cl₂(g) → SiH₂Cl* + Cl*", "surface": "H-covered Si₀.₂₅Ge₀.₇₅(001)-2×1: rows of dimers, eight to a cell. Each dangling bond bears H, except at the reacting site. The site is the two atoms of one dimer (Si and Si), which are bare. What it costs to uncover a site isn't counted. In the equation, * marks a group on the surface.", "molecules": ["dichlorosilane"], "series": [{"series": "dissociative adsorption, as the crystal changes (reaction: SiH₂Cl₂(g) → SiH₂Cl* + Cl*; face: (001)-2×1; cover of the other sites: H; site: the two atoms of one dimer)", "what_changes": "the crystal", "here": "Si₀.₂₅Ge₀.₇₅, at the two atoms of one dimer (bare Si and bare Si)"}, {"series": "dissociative adsorption, as the reaction changes (crystal: Si₀.₂₅Ge₀.₇₅; face: (001)-2×1; cover of the other sites: H; at the two atoms of one dimer (bare Si and bare Si))", "what_changes": "the reaction", "here": "SiH₂Cl₂(g) → SiH₂Cl* + Cl*"}, {"series": "dissociative adsorption, as the strain changes (reaction: SiH₂Cl₂(g) → SiH₂Cl* + Cl*; crystal: Si₀.₂₅Ge₀.₇₅; face: (001)-2×1; cover of the other sites: H; at the two atoms of one dimer (bare Si and bare Si))", "what_changes": "the strain", "here": "none"}], "method": {"slab": "The slab has 7 atomic layers, and was built at the weighted mean of the r²SCAN+rVV10 lattice constants of Si and Ge. Its atoms are in one fixed random arrangement, apart from the site's, and other arrangements would give other values. Its lowest two layers are held, as is the underside's ending of H. The top's reconstruction and cover were chosen, and weren't tested against others. For this record DFT relaxed all but the 64 held atoms of the slab's 158 (Ge₈₃Si₂₉H₄₆), in a periodic cell of 15.84 by 15.84 Å at 90° (2.51 nm²) that is 27.5 Å high.", "dft": "Plane-wave PAW DFT in our DFT code, with a cutoff of 510 eV (around which the plane waves fade out), the single k-point (0.25, 0.25), Gaussian smearing of 0.02 eV and a dipole correction. Each gas is one molecule in a box, at the same cutoff. Structures were converged on r²SCAN+rVV10's own forces, to 0.03 eV/Å unless a doubt says otherwise, by our optimiser, in which a learned potential only chooses the next point. Each energy is then a single point with a search for lower electronic states, magnetic ones included. The values in HSE06-D3(BJ), rev-vdW-DF2 and RPBE are such single points on r²SCAN+rVV10's structures, and not those methods' own minima or saddles. RPBE has no dispersion term, so can put a state that dispersion binds, as it does a large adsorbed molecule, far too high.", "search": "Paths were searched with the potential PET-MAD (PET-MAD-S 1.6, learned from r²SCAN without spin), with D3(BJ) added. From 2 choices of reacting atoms it relaxed 112 poses with the bonds half made, tried to climb from 19 of them to saddles, and drove the bonds from 10 other starts, and found 8 paths, repeats included. 5 of the lowest paths were then tried in DFT. The record gives one that runs downhill from the gas if there is one, and otherwise the lowest, preferring those without side reactions. Each saddle has a negative curvature in DFT, and was followed down on both sides. A lower path, or another reaction altogether, may exist. Any barrier between the gas and the path's start wasn't searched for in DFT.", "clusters": "A value “on a cluster” is the slab's in HSE06-D3(BJ), plus the named method's less HSE06-D3(BJ)'s on H14Cl2Ge6Si4, which is cut from each structure around the reacting atoms, with H on its 12 cut bonds. A gas is its own cluster. Those runs are our DFT code's, all-electron and scalar-relativistic, with the functionals in x2c-TZVPPall with added diffuse functions, and with no counterpoise correction. Whatever the cluster leaves out, such as most of a molecule's binding by dispersion, stays the hybrid's. As a test of the cut, the change from r²SCAN+rVV10 to HSE06-D3(BJ) in the barrier differs by 0.07 eV between cluster and slab, or 67% of that value.", "zero_point_terms": "They are harmonic, from the vibrations of 11 atoms at and around the reacting bonds, with all the others held. Each is for r²SCAN+rVV10's own states, and needn't suit a method whose value is between others.", "warnings": "The optimiser's points go through the program's interface for dynamics, which can warn of a trajectory's energy whenever the search jumps to an unrelated structure. A real change of electronic state at a given structure shows against its single point, and is then listed as a doubt."}, "known_errors": ["This sort of step missed our check against measurements. Against 3 measured activation energies of hydrides' and HCl's sticking on Si(001) and Ge(001), with zero-point terms added and the lowest of our mechanisms for each, r²SCAN+rVV10 was off by 0.33 eV on average (98% of their mean size), and too low in each. On the same structures the error was 0.26 eV (77%) in HSE06-D3(BJ), 0.21 eV (62%) in rev-vdW-DF2, 0.19 eV (57%) in RPBE. An apparent activation energy of sticking is only a rough measure of the saddle's energy from the gas.", "In 94 random steps of this kind, a second search with two to four times the tries found a path more than 0.1 eV lower, or one with no barrier, in 6, where barriers averaged 1.0 eV. Six slower ones hadn't ended, and neither search can find a mechanism that wasn't among its routes.", "On our structures, mostly of non-metals, VASP's single points repeated 133 of r²SCAN+rVV10's barriers to 0.008 eV on average (1% of their mean size), and 159 reaction energies to 0.012 eV (1%). A finer k-mesh moved such values by under 0.01 eV on average (under 1%), and by 0.17 eV at most.", "Energies are electronic ones, extrapolated to no smearing, with no zero-point, thermal or entropy terms and no spin–orbit coupling. They hold for this slab and coverage, and the slab's size wasn't varied for this case."], "reacting_bonds": {"site_and_mechanism": "SiH₂Cl goes to a surface Si atom and Cl to the other", "bonds_to_form": ["Si159–Si12", "Cl160–Si11"], "bonds_to_break": ["Si159–Cl160"]}, "outcome": "One saddle was found on the path.", "values": [{"quantity": "barrier", "definition": "The energy of the saddle less that of the adsorbed complex. The path itself starts 0.06 eV above the latter, and no barrier between those two was calculated. In RPBE, another of the path's saddles or minima gives a larger value, which is the one given.", "eV": {"r²SCAN+rVV10": 0.11, "HSE06-D3(BJ)": 0.13, "rev-vdW-DF2": 0.15, "RPBE": 0.09, "ωB97M-V on a cluster": 0.17}, "agreement": "The slab's 3 methods with dispersion span 0.04 eV, or 36% of r²SCAN+rVV10's value.", "zero_point_term_to_add_eV": {"r²SCAN+rVV10": -0.01}}, {"quantity": "saddle's energy from the gas", "definition": "The energy of the saddle less that of the reactants apart. It's negative where the saddle lies below the gas's level.", "eV": {"r²SCAN+rVV10": -0.3, "HSE06-D3(BJ)": -0.47, "rev-vdW-DF2": -0.25, "RPBE": 0.23, "ωB97M-V on a cluster": -0.4}, "agreement": "The slab's 3 methods with dispersion agree on the sign, and span 0.22 eV, or 73% of r²SCAN+rVV10's value. RPBE, without dispersion, has the opposite sign to r²SCAN+rVV10.", "zero_point_term_to_add_eV": {"r²SCAN+rVV10": 0.0}}, {"quantity": "reverse barrier", "definition": "The energy of the saddle less that of the path's end.", "eV": {"r²SCAN+rVV10": 2.06, "HSE06-D3(BJ)": 2.06, "rev-vdW-DF2": 1.88, "RPBE": 1.84, "ωB97M-V on a cluster": 2.06}, "agreement": "The slab's 3 methods with dispersion span 0.18 eV, or 9% of r²SCAN+rVV10's value.", "zero_point_term_to_add_eV": {"r²SCAN+rVV10": -0.02}}, {"quantity": "largest rise", "definition": "Each method's own largest rise from one state to a later one, between the reactants and the products, among the states that it calculated. In r²SCAN+rVV10 it's from the adsorbed complex to the saddle.", "eV": {"r²SCAN+rVV10": 0.11, "HSE06-D3(BJ)": 0.13, "rev-vdW-DF2": 0.15, "RPBE": 0.34, "ωB97M-V on a cluster": 0.17}, "agreement": "The slab's 3 methods with dispersion span 0.04 eV, or 36% of r²SCAN+rVV10's value.", "zero_point_term_to_add_eV": {"r²SCAN+rVV10": -0.01}}, {"quantity": "adsorption energy", "definition": "The energy of the adsorbed complex less that of the reactants apart. It's negative where the gas binds, before it reacts. Only places near the reacting sites were searched.", "eV": {"r²SCAN+rVV10": -0.41, "HSE06-D3(BJ)": -0.6, "rev-vdW-DF2": -0.4, "RPBE": 0.34, "ωB97M-V on a cluster": -0.58}, "agreement": "The slab's 3 methods with dispersion agree on the sign, and span 0.20 eV, or 49% of r²SCAN+rVV10's value. RPBE, without dispersion, has the opposite sign to r²SCAN+rVV10.", "zero_point_term_to_add_eV": {"r²SCAN+rVV10": 0.01}}, {"quantity": "reaction energy", "definition": "The energy of the path's end less that of the reactants apart. It's negative where the step releases energy. The product is the minimum in which this path ends, and may not be the lowest.", "eV": {"r²SCAN+rVV10": -2.37, "HSE06-D3(BJ)": -2.53, "rev-vdW-DF2": -2.13, "RPBE": -1.61, "ωB97M-V on a cluster": -2.46}, "agreement": "The slab's 3 methods with dispersion agree on the sign, and span 0.40 eV, or 17% of r²SCAN+rVV10's value. RPBE, without dispersion, has the same sign as r²SCAN+rVV10.", "zero_point_term_to_add_eV": {"r²SCAN+rVV10": 0.02}}], "rate_constants": {"about": "log₁₀ of rates in s⁻¹ over one saddle at one site, by harmonic transition-state theory. Each takes its method's energies, and r²SCAN+rVV10's quantum vibrations of the atoms that the zero-point terms cover, with those under 50 cm⁻¹ raised to that. The spread is that of the methods with dispersion. It isn't the whole error, since tunnelling, other paths, anharmonic motion and the other atoms' entropy are left out. None is given where a barrier is too low for the theory, or from a molecule that the method binds by under 3kT. They haven't been checked against measurements, and aren't rates of growth or etching.", "tables": [{"of": "From the gas over the saddle. It's for a free site and an ideal gas at 1 Torr, and holds while adsorbed molecules mostly desorb again. None is given where they would mostly fill the site.", "rates": [{"celsius": 300, "log10_per_second": {"r²SCAN+rVV10": 3.1, "HSE06-D3(BJ)": 4.6, "rev-vdW-DF2": 2.7, "RPBE": -1.6, "ωB97M-V on a cluster": 4.0}, "spread_in_decades": 1.9}, {"celsius": 400, "log10_per_second": {"r²SCAN+rVV10": 2.9, "HSE06-D3(BJ)": 4.2, "rev-vdW-DF2": 2.5, "RPBE": -1.2, "ωB97M-V on a cluster": 3.6}, "spread_in_decades": 1.7}, {"celsius": 500, "log10_per_second": {"r²SCAN+rVV10": 2.7, "HSE06-D3(BJ)": 3.8, "rev-vdW-DF2": 2.4, "RPBE": -0.8, "ωB97M-V on a cluster": 3.3}, "spread_in_decades": 1.4}]}, {"of": "From the adsorbed complex over the saddle. The molecule can desorb instead, so this doesn't rank gases by how readily they react. In RPBE another saddle or minimum gives a larger rise, so there the step is probably slower.", "rates": [{"celsius": 300, "log10_per_second": {"r²SCAN+rVV10": 10.8, "HSE06-D3(BJ)": 10.7, "rev-vdW-DF2": 10.5, "RPBE": null, "ωB97M-V on a cluster": 10.3}, "spread_in_decades": 0.5}, {"celsius": 400, "log10_per_second": {"r²SCAN+rVV10": 11.0, "HSE06-D3(BJ)": 10.8, "rev-vdW-DF2": 10.7, "RPBE": null, "ωB97M-V on a cluster": 10.5}, "spread_in_decades": 0.5}, {"celsius": 500, "log10_per_second": {"r²SCAN+rVV10": 11.1, "HSE06-D3(BJ)": 10.9, "rev-vdW-DF2": 10.8, "RPBE": null, "ωB97M-V on a cluster": 10.6}, "spread_in_decades": 0.5}]}, {"of": "Backwards from the path's end over the saddle.", "rates": [{"celsius": 300, "log10_per_second": {"r²SCAN+rVV10": -5.7, "HSE06-D3(BJ)": -5.7, "rev-vdW-DF2": -4.1, "RPBE": -3.7, "ωB97M-V on a cluster": -5.7}, "spread_in_decades": 1.6}, {"celsius": 400, "log10_per_second": {"r²SCAN+rVV10": -3.0, "HSE06-D3(BJ)": -3.0, "rev-vdW-DF2": -1.6, "RPBE": -1.3, "ωB97M-V on a cluster": -3.0}, "spread_in_decades": 1.4}, {"celsius": 500, "log10_per_second": {"r²SCAN+rVV10": -1.0, "HSE06-D3(BJ)": -1.0, "rev-vdW-DF2": 0.2, "RPBE": 0.5, "ωB97M-V on a cluster": -1.0}, "spread_in_decades": 1.2}]}]}, "notes": ["HSE06-D3(BJ)'s values, and those on a cluster that build on them, are less sure, since the program warned of the path's start and the adsorbed complex (dispersion reference change)."], "states": {"about": "All of these are r²SCAN+rVV10's, unless a key names another method. An atom's number is its place in the cell, and a bonded neighbour is any atom within about 1.3 times the sum of the covalent radii, which at a saddle can be a mere contact. Energies count from the surface before the step, with any arriving gas far away. An imaginary wavenumber is from DFT's curvature along a direction that the optimiser's model gave, so its size is a lower limit. Stiff vibrations are the harmonic ones above 1300 cm⁻¹, of the atoms around the reacting bonds alone. Bader's charges are left out where their basins were doubtful, and on a slab with covalent bonds between like atoms, where their signs can mislead. Löwdin's are on another scale, and are too positive by the electrons that their orbitals miss, as their mean shows. A slab's gap and edges are those of the whole thin slab at its k-points, surface states and underside included, so they aren't the material's own. Those points omit Γ, so they can overstate even the slab's gap, and serve only to compare states. Where a molecule has no bound empty level, its LUMO is a state of its box. The dipole is the whole cell's, and is positive where its positive end is on top.", "in_order": [{"state": "the surface before the step", "is": "a minimum", "bonded_neighbours_Å": {"Si11": "Si12 2.30, Ge23 2.38, Ge27 2.39", "Si12": "Si11 2.30, Ge24 2.43, Ge28 2.43"}, "loewdin_charges_e": {"Si11": 0.24, "Si12": -0.09, "mean of all atoms": 0.03}, "gap_eV": {"r²SCAN+rVV10": 1.18, "HSE06-D3(BJ)": 1.54}, "band_edges_from_the_vacuum_eV": {"r²SCAN+rVV10": {"highest_filled": -5.04, "lowest_empty": -3.86}, "HSE06-D3(BJ)": {"highest_filled": -5.2, "lowest_empty": -3.66}}, "dipole_e_Å": 0.13}, {"state": "the arriving gas", "is": "a molecule of SiH₂Cl₂", "lengths_Å": {"Si159–Cl160": 2.04}, "stiff_vibrations_per_cm": [2268, 2280], "bonded_neighbours_Å": {"Si159": "H162 1.47, H163 1.47, Cl160 2.04, Cl161 2.04", "Cl160": "Si159 2.04"}, "loewdin_charges_e": {"Si159": 0.97, "Cl160": -0.24, "mean of all atoms": 0.07}, "homo_lumo_gap_eV": {"r²SCAN+rVV10": 7.38, "HSE06-D3(BJ)": 8.03}}, {"state": "the adsorbed complex", "is": "a minimum off the path, the lowest that was found with the gas whole, which may lie at another site", "energy_eV": -0.41, "lengths_Å": {"Si159–Cl160": 2.05, "Cl160–Si11": 3.31, "Si159–H154": 2.75}, "stiff_vibrations_per_cm": [2251, 2282], "bonded_neighbours_Å": {"Si11": "Si12 2.32, Ge23 2.38, Ge27 2.40", "H154": "Ge10 1.54", "Si159": "H162 1.47, H163 1.47, Cl161 2.04, Cl160 2.05", "Cl160": "Si159 2.05"}, "loewdin_charges_e": {"Si11": 0.26, "H154": -0.05, "Si159": 0.92, "Cl160": -0.2, "mean of all atoms": 0.03}, "gap_eV": {"r²SCAN+rVV10": 1.23, "HSE06-D3(BJ)": 1.6}, "dipole_e_Å": 0.18}, {"state": "the path's start", "is": "a minimum", "energy_eV": -0.36, "lengths_Å": {"Si159–Si12": 3.64, "Cl160–Si11": 2.77, "Si159–Cl160": 2.09}, "stiff_vibrations_per_cm": [2279, 2312], "bonded_neighbours_Å": {"Si11": "Si12 2.35, Ge23 2.39, Ge27 2.40", "Si12": "Si11 2.35, Ge28 2.44, Ge24 2.44", "Si159": "H163 1.47, H162 1.47, Cl161 2.04, Cl160 2.09", "Cl160": "Si159 2.09"}, "loewdin_charges_e": {"Si11": 0.29, "Si12": -0.16, "Si159": 0.94, "Cl160": -0.16, "mean of all atoms": 0.03}, "gap_eV": {"r²SCAN+rVV10": 1.45, "HSE06-D3(BJ)": 1.84}, "dipole_e_Å": 0.29}, {"state": "the saddle", "is": "a saddle", "energy_eV": -0.3, "lengths_Å": {"Si159–Si12": 3.01, "Cl160–Si11": 2.4, "Si159–Cl160": 2.17}, "angles_deg": {"Cl160–Si159–Si12": 82, "Si159–Cl160–Si11": 101}, "imaginary_wavenumber_per_cm": 59, "stiff_vibrations_per_cm": [2267, 2321], "bonded_neighbours_Å": {"Si11": "Si12 2.37, Ge23 2.39, Ge27 2.40, Cl160 2.40", "Si12": "Si11 2.37, Ge24 2.43, Ge28 2.43", "Si159": "H163 1.46, H162 1.47, Cl161 2.08, Cl160 2.17", "Cl160": "Si159 2.17, Si11 2.40"}, "loewdin_charges_e": {"Si11": 0.31, "Si12": -0.16, "Si159": 0.86, "Cl160": -0.08, "mean of all atoms": 0.03}, "gap_eV": {"r²SCAN+rVV10": 1.71, "HSE06-D3(BJ)": 2.12}, "dipole_e_Å": 0.12}, {"state": "the path's end", "is": "a minimum", "energy_eV": -2.37, "lengths_Å": {"Si159–Si12": 2.33, "Cl160–Si11": 2.08, "Si159–Cl160": 3.91}, "stiff_vibrations_per_cm": [2199, 2214], "bonded_neighbours_Å": {"Si11": "Cl160 2.08, Ge23 2.40, Ge27 2.41, Si12 2.41", "Si12": "Si159 2.33, Si11 2.41, Ge24 2.41, Ge28 2.41", "Si159": "H162 1.48, H163 1.49, Cl161 2.06, Si12 2.33", "Cl160": "Si11 2.08"}, "loewdin_charges_e": {"Si11": 0.41, "Si12": 0.02, "Si159": 0.64, "Cl160": -0.24, "mean of all atoms": 0.03}, "gap_eV": {"r²SCAN+rVV10": 1.84, "HSE06-D3(BJ)": 2.25}, "dipole_e_Å": -0.05}]}, "structures": {"about": "Positions in Å of the reacting groups and the atoms that hold them, with the vacuum along +z. The slab is periodic in its plane, so two bonded atoms may be printed a cell apart. The minima and saddles are r²SCAN+rVV10's.", "the path's start": "Si11 9.01 7.95 14.89; Si12 11.28 7.97 15.53; Ge23 8.05 5.93 14.07; Ge24 11.78 6.05 14.11; Ge27 8.07 9.96 13.98; Ge28 11.74 9.83 14.02; Si159 9.31 7.05 18.46; Cl160 7.81 8.03 17.39; Cl161 8.40 6.21 20.07; H162 9.85 5.98 17.59; H163 10.28 8.06 18.91", "the saddle": "Si11 8.93 7.95 14.97; Si12 11.24 7.95 15.47; Ge23 8.05 5.93 14.06; Ge24 11.79 6.03 14.09; Ge27 8.07 9.96 13.98; Ge28 11.75 9.84 14.02; Si159 10.16 7.60 18.26; Cl160 8.28 8.04 17.27; Cl161 9.35 7.27 20.15; H162 10.65 6.27 17.86; H163 10.97 8.80 18.45", "the path's end": "Si11 8.72 7.96 15.22; Si12 11.13 7.94 15.24; Ge23 8.05 5.96 14.06; Ge24 11.79 5.96 14.04; Ge27 8.07 9.93 14.00; Ge28 11.76 9.91 14.00; Si159 11.89 7.83 17.43; Cl160 8.00 7.99 17.17; Cl161 11.32 9.50 18.51; H162 11.34 6.64 18.12; H163 13.38 7.76 17.47"}, "run_times": ["relaxations with the learned potential PET-MAD and D3(BJ) (158 atoms): 62 s on 8 vCPUs (Intel Xeon).", "search for the step's paths with the learned potential PET-MAD and D3(BJ) (163 atoms): 4,141 s on 16 vCPUs (AMD EPYC).", "r²SCAN+rVV10 relaxation in our DFT code, with the learned potential PET-MAD choosing the steps, 4 runs (158 to 163 atoms): 195 to 503 s each on 16 vCPUs (AMD EPYC, Intel Xeon).", "r²SCAN+rVV10 single point in our DFT code, with a search for lower electronic states, 7 runs (158 to 163 atoms): 283 to 675 s each on 16 vCPUs (AMD EPYC).", "r²SCAN+rVV10 relaxation of a molecule in our DFT code, with the learned potential PET-MAD choosing the steps (5 atoms): 17 s on 8 vCPUs (AMD EPYC).", "r²SCAN+rVV10 single point of a molecule in our DFT code, with a search for lower electronic states (5 atoms): 21 s on 8 vCPUs (AMD EPYC).", "r²SCAN+rVV10 search for saddles and their ends in our DFT code, with the learned potential PET-MAD choosing the steps (163 atoms): 3,174 s on 16 vCPUs (AMD EPYC).", "rev-vdW-DF2 single point of a molecule in our DFT code, with a search for lower electronic states (5 atoms): 11 s on 8 vCPUs (AMD EPYC).", "RPBE single point of a molecule in our DFT code, with a search for lower electronic states (5 atoms): 7 s on 8 vCPUs (AMD EPYC).", "HSE06-D3(BJ) single point of a molecule in our DFT code, with a search for lower electronic states (5 atoms): 16 s on 8 vCPUs (AMD EPYC).", "rev-vdW-DF2 single point in our DFT code, with a search for lower electronic states (158 atoms): 279 s on 16 vCPUs (AMD EPYC).", "RPBE single point in our DFT code, with a search for lower electronic states (158 atoms): 184 s on 16 vCPUs (AMD EPYC).", "HSE06-D3(BJ) single point in our DFT code, with a search for lower electronic states (158 atoms): 37 s on one H200.", "rev-vdW-DF2 single points on 4 structures in our DFT code, with a search for lower electronic states (163 atoms): 525 s on 16 vCPUs (AMD EPYC).", "RPBE single points on 4 structures in our DFT code, with a search for lower electronic states (163 atoms): 661 s on 16 vCPUs (AMD EPYC).", "HSE06-D3(BJ) single points on 4 structures in our DFT code, with a search for lower electronic states (163 atoms): 144 s on one H100.", "r²SCAN+rVV10 force constants by finite differences in our DFT code, 5 runs (158 to 163 atoms): 1,243 to 2,496 s each on 16 vCPUs (AMD EPYC, Intel Xeon).", "r²SCAN+rVV10 force constants by finite differences in our DFT code (5 atoms): 58 s on 8 vCPUs (AMD EPYC).", "single points of a molecule or a capped cluster in HSE06-D3(BJ), ωB97M-V, r²SCAN+rVV10, in a triple-zeta basis, in our DFT code, 2 runs (5 to 21 atoms): 3 to 48 s each on 8 vCPUs (AMD EPYC).", "single points of a molecule or a capped cluster in HSE06-D3(BJ), ωB97M-V, r²SCAN+rVV10, in a triple-zeta basis, in our DFT code, 4 runs (26 atoms): 39 to 46 s each on 16 vCPUs (AMD EPYC, Intel Xeon)."]}